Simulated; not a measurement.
{"property": "core-level binding energies and their shifts (XPS)", "surface": "bare β-Si₃N₄(0001)", "species": "AlCl3 (aluminium trichloride), adsorbed whole. Its Al is bonded to 1 N of the surface; 2 of its Cl are each bonded to 1 Si of the surface.", "structure_from": "r²SCAN+rVV10 in our DFT code relaxed it, after a search with a learned potential. It's the lowest structure found in which the adsorbate stays whole, but the search also met a lower product of a reaction. In that functional it lies at -4.21 eV from the clean slab and the free adsorbate.", "series": ["Core levels after adsorption of the methylaluminium chlorides on bare β-Si₃N₄(0001), changing the number of Cl", "Core levels after adsorption of compounds of Al on bare β-Si₃N₄(0001), changing the ligands", "Core levels after adsorption of AlCl3 on β-Si₃N₄(0001), changing how the surface is ended"], "slab": "The slab was cut from the bulk crystal, with five atomic planes. Its lowest layers are held at the bulk's places, and their cut bonds are capped with H. Its top was annealed with the learned potential PET-MAD-S 1.6, and r²SCAN+rVV10 then chose among several forms. Here its cell has 45 Si, 60 N, 18 H, Al and 3 Cl in all, on 1.50 nm², which makes 0.67 of the added species per nm². This is the cleaved face, whose threefold Si and twofold N atoms have states in the gap. The crystal's own narrow channels run straight through the slab, to its held back. The clean face is metastable, as a rearranged form of a slab of 123 atoms lies about 1.5 eV lower in r²SCAN+rVV10.", "definition": "A binding energy is the energy that takes one electron out of that atom's core shell, with the other electrons relaxed and the nuclei held, as in the main line of an X-ray photoelectron spectrum (XPS). It counts from the clean face's vacuum level, with the substrate's own lines held where they are on the clean face, as spectra are aligned in practice. A measured spectrum counts from the sample's Fermi level, and so lies several eV lower, so it's the distances between the lines here, the substrate's included, that compare with one. A shift is this line less the other, so that a positive one is a higher binding energy. Its initial-state part is the change in the depth of the shell's Kohn–Sham level without a hole, and its final-state part is the rest, which is negative where the hole is better screened. Satellites, multiplets and vibrations are left out.", "method": "Plane-wave PAW DFT in VASP 6.6.1, in r²SCAN, HSE06 and PBEsol, all on that one structure, with a cutoff of 450 eV, real-space projectors, Gaussian smearing of 0.05 eV, the Γ point, and the Coulomb kernel cut off across the vacuum. The PAW files are Si_GW, N_GW, H, Al_GW and Cl_GW. Each energy is the difference of two self-consistent total energies, with and without the hole (ΔSCF). The hole is spherical and has no spin, and the rest of the core is frozen. The runs have no spin. The electron leaves the slab. Our own classical correction turns the thin slab, with a hole in every cell, into a thick solid with one hole. It treats the hole as a charge in a layered dielectric (after Komsa and Pasquarello, Phys. Rev. Lett. 110, 095505, 2013), whose permittivity is the slab's own answer to a field in r²SCAN. With a hole the bands' fillings are held, with few or no empty bands, so VASP's warnings of too few bands and of their order are expected. The energy is minimised until a step gains under 3 meV, or for at most 16 steps (twice, if those still gain over 30), in PBEsol from the ground state's orbitals, and then in each other functional from the last one's. That aims at the state which grows out of the ground state, though where the hole pulls an empty level down, electrons can drift into it. Charges are Bader's, from critic2, and count the hole's own. They're only a rough guide to a shift, since a hole makes its atom's basin swell, and the border between two atoms of one element moves easily. So a species' gain of Bader electrons overstates what the hole draws from the slab, most of all where its atom is bonded to the surface. A bond here is a distance within about 0.4 Å of the sum of two covalent radii.", "scale": "The calculation gives only differences, so each functional is made to match one measured line of each element, which no shift depends on: Al 2p3/2 at 72.7 eV from the Fermi level in aluminium (as given by Preobrajenski et al., 2021), with HSE06 made to match r²SCAN on AlCl3 gas instead; Cl 2p3/2 at 207.39 eV in HCl gas (as given by Beach, 1985); Si 2p3/2 at 107.1 eV in SiH4 gas (our estimate from the 107.3 eV that Ozaki et al., 2016 give for Si 2p, which we take for the doublet's centre); N 1s at 405.52 eV in NH3 gas (as given by Jana and Herbert, 2023). ", "known_errors": "Our lab check was on OH, water and small molecules on oxides, half of them on TiO₂. r²SCAN missed 14 measured shifts between two lines of one element in one sample by 0.30 eV on average, or 11% of their mean size (HSE06 by 0.31 eV and PBEsol by 0.29 eV), and by 1.1 at most, and had the right sign in 14 of the 14 of 0.2 eV or more. It missed 4 distances between lines of unlike elements by 0.34 eV on average, or 0.16% (HSE06 by 0.26 eV and PBEsol by 0.53 eV), and by 0.5 at most. That met our own marks. It had no case like this one, with such a species on this sort of substrate, so these values' errors may be larger. The scale of Al is set in a metallic crystal, and carries over to other materials less well. On such scales r²SCAN's binding energies of gases were off from measurements by -0.1 to +0.1 eV for Sn, -1.2 to -0.3 eV for Ti, -1.1 to -0.3 eV for Cr, +0.3 to +0.4 eV for Fe and +0.2 to +0.9 eV for Co (at most 0.3%), and no other element was tested. A distance between such a line and another element's has that error too, and shifts between like compounds should be surer. On the molecules by which we chose the PAW files, r²SCAN's shifts differed on average from those of all-electron PySCF, whose whole core relaxes, by 0.15 eV for Al (6%; 6 molecules; 0.09 eV in the final-state part alone), 0.09 eV for Cl (3%; 7 molecules; 0.03 eV in the final-state part alone), 0.18 eV for Si (7%; 6 molecules; 0.11 eV in the final-state part alone) and 0.04 eV for N (1%; 8 molecules; 0.02 eV in the final-state part alone). In tests on a few insulators and semiconductors, a line moved by 0.03 eV on average and 0.16 at most with the holes twice as far apart, at the same coverage (21 holes, in PBEsol); by 0.03 eV on average and 0.10 at most with a thicker slab (9 holes, in PBEsol); by 0.01 eV on average and 0.08 at most with a finer k-mesh (15 holes, in PBEsol); by 0.03 eV on average and 0.13 at most with a cutoff of 600 eV and exact projectors (9 holes, in r²SCAN). Between our thin slabs of one compound, the distance of the substrate's own lines from each other varies by up to about 0.4 eV (0.7 in SrTiO₃). No shift of a surface species from a free molecule was checked against measurements, and such a one also has the error of the face's vacuum level. The lines are for this coverage, and include the field of the species in the other cells. In three PBEsol tests outside metals, a quarter of the coverage moved a line by 0.14 to 0.37 eV, or 14 to 27% of the species' change to the vacuum level. A line also depends on its structure: bonds 0.02 Å shorter moved one molecule's Hf 4f by 0.22 eV.", "substrate": {"about": "Its own lines are of a hole on one atom near the clean slab's middle, which is only 3 Å under its outermost atoms, moved by their initial-state shifts to the mean of that element's atoms there.", "binding_energy_eV": {"Si 2p3/2": {"r²SCAN": 106.81, "HSE06": 106.81, "PBEsol": 106.73}, "N 1s": {"r²SCAN": 402.64, "HSE06": 402.66, "PBEsol": 402.81}}, "standard_deviation_of_those_atoms'_levels_in_r²SCAN_eV": {"Si": 0.15, "N": 0.25}, "electronic_permittivity_in_the_slab's_middle_in_r²SCAN": 4.3, "change_of_the_vacuum_level_from_the_clean_face's_in_r²SCAN_eV": -0.27}, "lines": [{"line": "Al 2p3/2", "atom": "Al1", "which_is": "Al in AlCl3, bonded to 3 Cl, and to N of the surface", "atoms_like_it_with_itself": 1, "bond_lengths_ang": {"Cl": [2.07, 2.18, 2.36], "surface N": [1.79]}, "height_over_the_clean_face's_outermost_heavy_atom_ang": 1.4, "binding_energy_eV": {"r²SCAN": 81.33, "HSE06": 81.29, "PBEsol": 81.06}, "shifts": [{"from": "free AlCl3's Al bonded to 3 Cl", "eV": {"r²SCAN": -1.31, "HSE06": -1.35, "PBEsol": -1.34}, "initial-state_part_in_r²SCAN_eV": 0.09, "final-state_part_in_r²SCAN_eV": -1.4}], "in_r²SCAN": {"bader_charge_without_and_with_the_hole_e": [2.39, 2.58], "species'_gain_of_bader_electrons_with_the_hole": 0.31, "correction_for_the_hole's_images_already_included_eV": 2.1}}, {"line": "Cl 2p3/2", "atom": "Cl2", "which_is": "Cl in AlCl3, bonded to Al, and to Si of the surface", "atoms_like_it_with_itself": 2, "bond_lengths_ang": {"Al": [2.36], "surface Si": [2.17]}, "height_over_the_clean_face's_outermost_heavy_atom_ang": 1.7, "binding_energy_eV": {"r²SCAN": 206.4, "HSE06": 206.39, "PBEsol": 206.35}, "shifts": [{"from": "free AlCl3's Cl bonded to Al", "eV": {"r²SCAN": -0.03, "HSE06": -0.04, "PBEsol": -0.09}, "initial-state_part_in_r²SCAN_eV": 1.57, "final-state_part_in_r²SCAN_eV": -1.6}], "in_r²SCAN": {"bader_charge_without_and_with_the_hole_e": [-0.77, -0.03], "species'_gain_of_bader_electrons_with_the_hole": 0.22, "range_of_the_like_atoms'_initial-state_shifts_from_this_one_eV": [0.0, 0.1], "correction_for_the_hole's_images_already_included_eV": 2.09}}, {"line": "Cl 2p3/2", "atom": "Cl3", "which_is": "Cl in AlCl3, bonded to Al", "atoms_like_it_with_itself": 1, "bond_lengths_ang": {"Al": [2.07]}, "height_over_the_clean_face's_outermost_heavy_atom_ang": 2.8, "binding_energy_eV": {"r²SCAN": 205.46, "HSE06": 205.44, "PBEsol": 205.45}, "shifts": [{"from": "free AlCl3's Cl bonded to Al", "eV": {"r²SCAN": -0.97, "HSE06": -0.99, "PBEsol": -1.0}, "initial-state_part_in_r²SCAN_eV": 0.16, "final-state_part_in_r²SCAN_eV": -1.13}], "in_r²SCAN": {"bader_charge_without_and_with_the_hole_e": [-0.79, 0.04], "species'_gain_of_bader_electrons_with_the_hole": 0.15, "correction_for_the_hole's_images_already_included_eV": 2.27}}, {"line": "Si 2p3/2", "atom": "Si4", "which_is": "surface Si bonded to 3 N, and to Cl of the species", "atoms_like_it_with_itself": 1, "bond_lengths_ang": {"N": [1.61, 1.74, 1.77], "species Cl": [2.3]}, "height_over_the_clean_face's_outermost_heavy_atom_ang": -0.3, "binding_energy_eV": {"r²SCAN": 107.3, "HSE06": 107.38, "PBEsol": 107.19}, "shifts": [{"from": "the substrate's own line", "eV": {"r²SCAN": 0.49, "HSE06": 0.57, "PBEsol": 0.47}, "initial-state_part_in_r²SCAN_eV": 0.53, "final-state_part_in_r²SCAN_eV": -0.04}], "in_r²SCAN": {"bader_charge_without_and_with_the_hole_e": [2.97, 2.75], "correction_for_the_hole's_images_already_included_eV": 1.88}}, {"line": "Si 2p3/2", "atom": "Si5", "which_is": "surface Si bonded to 3 N, and to Cl of the species", "atoms_like_it_with_itself": 1, "bond_lengths_ang": {"N": [1.69, 1.7, 1.75], "species Cl": [2.17]}, "height_over_the_clean_face's_outermost_heavy_atom_ang": -0.3, "binding_energy_eV": {"r²SCAN": 108.12, "HSE06": 108.19, "PBEsol": 107.97}, "shifts": [{"from": "the substrate's own line", "eV": {"r²SCAN": 1.31, "HSE06": 1.37, "PBEsol": 1.24}, "initial-state_part_in_r²SCAN_eV": 1.33, "final-state_part_in_r²SCAN_eV": -0.02}], "in_r²SCAN": {"bader_charge_without_and_with_the_hole_e": [3.02, 2.81], "correction_for_the_hole's_images_already_included_eV": 1.9}}, {"line": "N 1s", "atom": "N6", "which_is": "surface N bonded to 2 Si, and to Al of the species", "atoms_like_it_with_itself": 1, "bond_lengths_ang": {"Si": [1.69, 1.72], "species Al": [1.79]}, "height_over_the_clean_face's_outermost_heavy_atom_ang": -0.3, "binding_energy_eV": {"r²SCAN": 402.94, "HSE06": 402.98, "PBEsol": 403.1}, "shifts": [{"from": "the substrate's own line", "eV": {"r²SCAN": 0.3, "HSE06": 0.32, "PBEsol": 0.28}, "initial-state_part_in_r²SCAN_eV": 0.15, "final-state_part_in_r²SCAN_eV": 0.15}], "in_r²SCAN": {"bader_charge_without_and_with_the_hole_e": [-2.31, -1.71], "correction_for_the_hole's_images_already_included_eV": 1.93}}], "agreement_of_the_functionals": {"shifts_whose_sign_they_agree_on": 5, "shifts_whose_sign_they_disagree_on": 0, "other_shifts_within_0.1_eV_of_zero_in_one_or_more": 1, "their_mean_span": "0.07 eV, or 9% of the shifts' mean size"}, "clean_face's_top_atoms'_binding_energies_in_r²SCAN_eV": ["N bonded to 3 Si, 0.0 Å deep: 404.16", "Si bonded to 3 N, 0.5 Å deep: 107.24", "N bonded to 2 Si, 0.2 Å deep: 401.74", "Si bonded to 4 N, 1.6 Å deep: 106.64", "N bonded to 3 Si, 1.7 Å deep: 402.12", "N bonded to 3 Si, 1.7 Å deep: 402.98"], "structure": {"about": "In Å, with z along the outward normal. The atoms with lines are numbered, and the rest of the species and the slab's nearest atoms follow.", "cell_ang": [[13.158, 0.0, 0.0], [-6.579, 11.395, 0.0], [0.0, 0.0, 21.0]], "atoms": ["Al1 0.00 0.00 0.00", "Cl2 2.12 -1.00 0.22", "Cl3 -0.09 1.58 1.33", "Si4 -2.06 -2.37 -1.76", "Si5 2.05 -0.13 -1.77", "N6 0.38 0.07 -1.75", "Cl -1.64 -1.41 0.29", "N -1.33 -3.80 -1.68", "N 2.56 -0.99 -3.13", "Si -0.63 0.05 -3.14", "N -1.65 -1.36 -3.11", "N 2.78 1.44 -1.49", "N -3.81 -2.41 -1.48", "N -1.63 1.42 -3.11", "Si -0.94 -4.61 -3.08", "Si 2.07 -0.19 -4.62", "Si -2.07 -2.20 -4.60", "N 0.35 -0.02 -4.60", "Si 4.46 1.41 -1.92", "Si -4.62 -0.95 -1.93", "Si -4.67 -3.83 -1.94", "Si 1.96 2.89 -1.94", "Si 3.25 -2.61 -3.08", "N 0.81 2.74 -3.17", "N 5.17 -0.01 -1.68", "N 2.78 -3.42 -1.69", "N -1.35 -3.77 -4.60", "N 2.77 1.40 -4.59", "N -3.83 0.43 -1.67", "N -3.81 -2.38 -4.59", "N -3.98 -4.75 -3.18"]}, "run_times": ["the ground state of a slab in VASP, in PBEsol and then r²SCAN and then HSE06, with its answer to a field (127 atoms): 899 s on 16 vCPUs (Intel Xeon).", "a core hole of a slab in VASP, in PBEsol and then r²SCAN and then HSE06, 6 runs (127 atoms): 524 to 1,006 s each on 16 vCPUs (AMD EPYC, Intel Xeon)."]}